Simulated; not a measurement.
{"formula": "InTaSe2", "space_group": "P-6m2", "property": "phonon-limited electrical resistivity", "method": {"name": "An attempt at harmonic phonons and their coupling to the electrons by linear response in PBEsol, with spin–orbit coupling", "program": "dft", "known_error": "In our tests on 16 heavy metals it gave 0.6 to 1.3 times the measured resistivities, and typically 0.85 times."}, "notes": ["The second relaxation has no spin–orbit coupling.", "It's in PBEsol since the DFT code's linear response in r²SCAN doesn't take spin–orbit coupling."], "values": {"resistivity_300K_microohm_cm": null}, "structure": {"cell": {"a": 3.435, "c": 9.345}, "sites": [["In", "1a", 0, 0, 0], ["Ta", "1d", "1/3", "2/3", 0.5], ["Se", "2g", 0, 0, 0.3225]], "relaxed_in": "r²SCAN", "starting_structure": "a calculated one from the Materials Project"}, "ground_state": {"method": "r²SCAN", "program": "dft", "energy_above_hull_meV_per_atom": 0, "magnetic_order": "none"}, "notes_on_the_results": {"notes": ["No value is given. In PBEsol it has an imaginary harmonic phonon, of 2.2i meV at q = (0.5, 0, 0) in the reciprocal axes of the cell that is given. The crystal may distort, or be held by its atoms' own motion, or the functional may be wrong. A mode this small can also come from too few k-points. In that phonon, In has 100% of the atoms' mean square displacement. That displacement is 100% in the plane of a and b. Of the mean square motion between In and its nearest neighbours (Se), nearly all is across the bonds. For the linear response, the crystal was first relaxed again in PBEsol, where its volume is 3.8% smaller."]}, "run_times": {"this_property": ["PBEsol single point (4 atoms, 147 k-points): 5 s on 4 vCPUs (AMD EPYC).", "PBEsol relaxation, 2 runs (4 atoms, 6 steps): 14 s (484 k-points) and 33 s (2,800 k-points) on 4 vCPUs (AMD EPYC).", "PBEsol+SOC DFPT electron–phonon coupling with its ground state, Boltzmann resistivity and Eliashberg equations, stopped early after an imaginary phonon (4 atoms, 256 k-points, 32-point q-mesh): 25 min on 60 vCPUs (Intel Xeon).", "Together these used 25 vCPU-hours."]}}